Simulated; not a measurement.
{"formula": "Ba4Hf3O10", "space_group": "I4/mmm", "property": "Seebeck coefficient against doping and temperature", "of": {"carriers": "holes"}, "method": {"name": "Boltzmann equation at a constant relaxation time, on r²SCAN's bands with spin–orbit coupling", "program": "The DFT code and BoltzTraP2 26.3.1", "known_error": "In our only tests with gaps over 1 eV in r²SCAN, on three oxides and TiCoSb, whose gaps reach 2.2 eV, it fell short of all 14 measured coefficients, typically by a third. Our checks add no k-points between the lines that a note describes, so a value can occasionally be off by several times what they show, above all where many bands cross near an edge, as in a supercell."}, "notes": ["Each mass is that of one parabolic band with as many holes and the same conductivity or Seebeck coefficient.", "The values without an axis are for grains of all orientations side by side.", "While one sign of carrier conducts, the coefficient depends on how the relaxation time changes with energy, and not on its length. The second set of values has scattering in proportion to the density of states, which in doped crystals missed measurements by more, nearly always falling short, and sometimes had the wrong sign.", "Doping only moves the Fermi level in the static crystal's bands, which is crude at 10²¹ per cm³. Phonon drag and polarons are left out, and whether the crystal can be so doped or so heated isn't calculated.", "The remaining notes are on the crystal's structure and ground state.", "The gap in r²SCAN is typically 20 to 30% too narrow, by our tests."], "caution": "Some of these results are doubtful; see the notes after them.", "structure": {"cell": {"a": 4.175, "c": 30.163}, "sites": [["Ba", "4e", 0, 0, 0.2963], ["Ba", "4e", 0, 0, 0.4312], ["Hf", "2a", 0, 0, 0], ["Hf", "4e", 0, 0, 0.1394], ["O", "4c", 0, 0.5, 0], ["O", "4e", 0, 0, 0.0693], ["O", "4e", 0, 0, 0.2082], ["O", "8g", 0, 0.5, 0.1386]], "relaxed_in": "r²SCAN", "starting_structure": "a calculated one from the Alexandria database"}, "values": {"net_doping_per_cm3": [1e+18, 1e+19, 1e+20, 1e+21], "seebeck_coefficient_microvolt_per_K": {"300 K": [781, 582, 384, 187], "600 K": [832, 633, 435, 236], "900 K": [866, 668, 470, 271]}, "seebeck_coefficient_with_scattering_by_density_of_states_microvolt_per_K": {"300 K": [771, 572, 376, 191], "600 K": [825, 626, 428, 228], "900 K": [850, 651, 453, 253]}, "seebeck_coefficient_by_axis_microvolt_per_K": {"a": {"300 K": [791, 592, 394, 193], "600 K": [837, 639, 440, 241], "900 K": [875, 677, 478, 281]}, "c": {"300 K": [null, null, null, null], "600 K": [null, null, null, null], "900 K": [null, null, null, null]}}, "conductivity_over_relaxation_time_1e18_per_ohm_m_s": {"300 K": [null, null, null, 7.8], "600 K": [0.0069, 0.069, 0.69, 6.7], "900 K": [0.006, 0.06, 0.6, 5.8]}, "conductivity_over_relaxation_time_by_axis_1e18_per_ohm_m_s": {"a": {"300 K": [0.0077, 0.077, 0.77, 7.5], "600 K": [0.0068, 0.068, 0.67, 6.6], "900 K": [0.006, 0.06, 0.6, 5.9]}, "c": {"300 K": [null, null, null, null], "600 K": [null, null, null, null], "900 K": [null, null, null, null]}}, "fermi_level_below_the_valence_band_top_eV": {"300 K": [-0.18, -0.12, -0.06, 0.01], "600 K": [-0.4, -0.28, -0.16, -0.04], "900 K": [-0.64, -0.46, -0.28, -0.1]}, "conductivity_mass_in_electron_masses": {"300 K": [null, null, null, 3.6], "600 K": [4.1, 4.1, 4.1, 4.2], "900 K": [4.7, 4.7, 4.7, 4.9]}, "seebeck_mass_in_electron_masses": {"300 K": [9.3, 9.3, 9.2, 8.6], "600 K": [6.9, 6.8, 6.8, 6.5], "900 K": [6.0, 6.0, 6.0, 5.8]}, "highest_power_factor_over_relaxation_time_1e10_W_per_m_K2_s": {"300 K": null, "600 K": 37, "900 K": 43}, "doping_at_that_power_factor_per_cm3": {"300 K": null, "600 K": 1e+21, "900 K": 1e+21}, "seebeck_coefficient_at_that_power_factor_microvolt_per_K": {"300 K": null, "600 K": 236, "900 K": 271}, "gap_of_these_bands_eV": 4.18}, "ground_state": {"method": "r²SCAN", "program": "dft", "energy_above_hull_meV_per_atom": 0, "magnetic_order": "none"}, "notes_on_the_results": {"notes": ["The bands have a gap of 4.18 eV, against a gap of 4.20 eV without spin–orbit coupling.", "The sums count the calculated bands' states within 1.2 eV of the band edges, with BoltzTraP2's limit on the Fermi function's argument (fd._FD_XMAX) set to 60. For the second set, our script finds the mean squared velocity at each energy in bins of 0.005 meV, on up to eight randomly shifted k-meshes.", "BoltzTraP2 interpolated the bands from 196 k-points that symmetry leaves distinct, and misses further points near the edges by about 3 meV. The crystal's lattice planes lie up to 15.1 Å apart, so each k-point near a band edge was put on a line of 12 across the zone, at right angles to those planes. As a check, the sums were repeated with lines of half as many, and with a Fourier series that is smoother from one line to the next, each time with other random shifts. That changes the given tables of Seebeck coefficients and conductivities by 5% or less, with a coefficient's size taken as at least 86 μV/K and at most 500. Any that it changes by over 5%, or doesn't give, is null, as is an axis's coefficient wherever its conductivity is. So is any mass or power factor that rests on one, or itself changes by over 10%, or whose best doping isn't settled.", "The highest power factor is sought among the dopings of 10¹⁷ to 10²¹ per cm³ that give the coefficient the carriers' own sign, and leave the Fermi level within 0.5 eV of the gap. At 600 and 900 K it is still rising at one of those limits."]}, "run_times": {"this_property": ["r²SCAN+SOC single point with band energies, 3 runs (17 atoms, 49 k-points): from 23 s (bands at 30 k-points) to 2.3 min (bands at 142 k-points) on 16 vCPUs, summing to 3.2 min.", "BoltzTraP2, band interpolation and Boltzmann transport, 3 runs (17 atoms, 24 bands): from 46 s to 58 s (both of those: 196 irreducible k-points) on 4 vCPUs (AMD EPYC), summing to 2.6 min.", "Together these used 61 vCPU-minutes."]}}